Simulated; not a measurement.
{"formula": "BiOCl", "space_group": "P4/nmm", "property": "the optical frequencies, with the atoms that move in each", "method": {"name": "lattice dynamics at Γ, starting from the crystal as relaxed in BEEF-vdW", "program": "VASP 6.6.1", "run_in": "BEEF-vdW", "as_run": ["VASP calculated the vibrations at Γ from displacements in BEEF-vdW, for the relaxed crystal."], "in_general": "The harmonic frequencies at the zone centre of the primitive cell are calculated in the ground state's own method and magnetic order, for a metal or an insulator. They leave out the longitudinal shift, anharmonicity and the rest of the zone, so they can't show that a crystal is stable. Against 15 or more crystals' measurements, r²SCAN's and HSE06's highest frequency was typically 2 or 3% off, more if soft. Our DFT code gives the force constants, or VASP the forces on displaced atoms, from which our own scripts take them. The scripts impose the crystal's symmetry and the acoustic sum rule, and find the modes."}, "notes": ["VASP calculated the vibrations at Γ from displacements in BEEF-vdW, for the relaxed crystal."], "structure": {"origin_choice": 2, "cell": {"a": 3.939, "c": 8.073}, "sites": [["Bi", "2c", 0.25, 0.25, 0.1585], ["O", "2a", 0.75, 0.25, 0], ["Cl", "2c", 0.25, 0.25, 0.6673]], "relaxed_in": "BEEF-vdW", "starting_structure": "a measured one from the Crystallography Open Database"}, "values": {"lowest_optical_vibration_at_Γ_in_cm⁻¹": 59, "highest_vibration_at_Γ_without_the_longitudinal_shift_in_cm⁻¹": 467}, "notes_on_the_results": {"notes": ["Optical vibrations at Γ in cm⁻¹, each with the element that has the largest share of its kinetic energy: 59 (×2, 98% Bi), 62 (×2, 79% Cl), 111 (×2, 98% Cl), 134 (67% Bi), 134 (85% Cl), 186 (67% Cl), 266 (×2, 91% O), 371 (100% O), 427 (×2, 100% O), 467 (94% O). In a polar crystal these are the transverse frequencies.", "Each element's frequency in cm⁻¹, if one of its atoms moved in every primitive cell, all in step, with the other atoms held, as a root mean square over sites and directions: Bi 90, O 373 and Cl 121. That leaves out the forces between an atom and its own copies, the nearest 3.9 Å away, so an atom that moved alone could be far faster. The root mean square of all the frequencies at Γ, with the three acoustic ones as zero, is 232 cm⁻¹."]}, "run_times": {"this_calculation": ["VASP, BEEF-vdW forces in one displaced cell for Γ phonons, 8 runs (6 atoms, 64 k-points): 39 to 58 s each on 16 vCPUs, summing to 6.2 min."]}}